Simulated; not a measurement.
{"formula": "IrCu3Al6", "space_group": "P3m1", "property": "relaxed structure and formation energy", "method": {"name": "r²SCAN", "program": "dft", "known_error": "On alloys and other crystals with few anions or none in our tests, it missed measured formation enthalpies by 0.05 eV per atom and volumes by 1.5% on average. Its competing phases and elements may have used any of our builds. Put on one zero, their energies agreed within 0.13 meV per atom in nine of ten, but about one magnetic run in fifty ended in another state."}, "notes": ["A learned potential took the relaxation's first steps, and DFT finished it. No distortion of lower symmetry was looked for, except any that an order of spins or orbitals brings, so the crystal may be unstable against one.", "The values with spin–orbit coupling rest on a further run, with no atom moved. All the others leave it out.", "The hull is built from a list of measured and predicted phases of these elements, in the same method. Most of those were relaxed by a learned potential and then loosely by DFT, which in a few left the potential's cell as it was.", "In our tests the cohesive energies of 22 transition metals missed by 0.4 eV per atom on average, and a compound carries its elements' errors in proportion.", "The states at the Fermi level are averaged over about 0.1 eV.", "A label such as Cu1 counts that element's sites, in the structure's order.", "The formation energy is relative to fcc Ir, fcc Cu and fcc Al.", "Our list of phases has no other structure of this formula, so none was compared."], "values": {"formation_energy_eV_per_atom": -0.445, "energy_above_hull_meV_per_atom": 0, "cohesive_energy_eV_per_atom": 4.48, "band_gap_eV": 0.0, "states_at_fermi_level_per_eV_per_atom": 0.16, "unenhanced_sommerfeld_coefficient_mJ_per_K2_per_mol_of_atoms": 0.37, "density_g_per_cm3": 6.06, "volume_Å3_per_atom": 14.92, "magnetic_order": "none", "formation_energy_with_spin_orbit_eV_per_atom": -0.44, "band_gap_with_spin_orbit_eV": 0.0, "states_at_fermi_level_with_spin_orbit_per_eV_per_atom": 0.16, "dimensions_of_bonding": 3, "is_polar": true, "nearest_neighbours_Å": {"Cu–Al": 2.43, "Ir–Al": 2.45}, "neighbours": {"Ir": "8 Al at 2.45 to 2.61 Å and 3 Cu at 2.84 Å", "Cu1 and Cu3": "8 Al at 2.46 to 2.62 Å and 3 Cu at 2.82 Å", "Cu2": "8 Al at 2.43 to 2.61 Å and 3 Ir at 2.84 Å", "Al1": "4 Cu (1 at 2.46 and 3 at 2.59 Å), 1 Ir at 2.51 Å and 6 Al (3 at 2.80 and 3 at 3.14 Å)", "Al2": "1 Ir at 2.49 Å, 4 Cu (1 at 2.53 and 3 at 2.62 Å) and 6 Al (3 at 2.80 and 3 at 2.97 Å)", "Al3": "5 Cu (1 at 2.43, 1 at 2.49 and 3 at 2.60 Å) and 6 Al (3 at 2.80 and 3 at 2.99 Å)", "Al4": "2 Cu at 2.50 and 2.57 Å, 3 Ir at 2.61 Å and 6 Al (3 at 2.80 and 3 at 2.84 Å)", "Al5": "3 Ir at 2.45 Å, 3 Cu at 2.61 Å and 6 Al (3 at 2.84 and 3 at 3.14 Å)", "Al6": "6 Cu (3 at 2.50 and 3 at 2.52 Å) and 6 Al (3 at 2.97 and 3 at 2.99 Å)"}, "lowest_mixture_of_other_formulas": [{"formula": "CuAl", "space_group": "C2/m", "share_of_atoms": 0.6, "formation_energy_eV_per_atom": -0.238, "structure_is_from": "the Materials Project"}, {"formula": "IrAl3", "space_group": "P6_3/mmc", "share_of_atoms": 0.4, "formation_energy_eV_per_atom": -0.742, "structure_is_from": "the Materials Project"}], "energy_above_that_mixture_meV_per_atom": -5}, "structure": {"cell": {"a": 4.152, "c": 9.991}, "sites": [["Ir", "1a", 0, 0, 0], ["Cu", "1a", 0, 0, 0.4971], ["Cu", "1b", "1/3", "2/3", 0.1532], ["Cu", "1b", "1/3", "2/3", 0.6454], ["Al", "1a", 0, 0, 0.2513], ["Al", "1a", 0, 0, 0.7507], ["Al", "1b", "1/3", "2/3", 0.3959], ["Al", "1b", "1/3", "2/3", 0.8959], ["Al", "1c", "2/3", "1/3", 0.0486], ["Al", "1c", "2/3", "1/3", 0.5753]], "relaxed_in": "r²SCAN", "before_relaxation": {"source": "a calculated one, made by putting other elements into a structure from the Materials Project or the Crystallography Open Database and relaxing it with the learned potential PET-OMat", "space_group": "P3m1", "cell": {"a": 4.178, "c": 10.074}, "sites": [["Ir", "1a", 0, 0, 0], ["Cu", "1a", 0, 0, 0.4978], ["Cu", "1b", "1/3", "2/3", 0.1549], ["Cu", "1b", "1/3", "2/3", 0.6462], ["Al", "1a", 0, 0, 0.2516], ["Al", "1a", 0, 0, 0.7518], ["Al", "1b", "1/3", "2/3", 0.397], ["Al", "1b", "1/3", "2/3", 0.8958], ["Al", "1c", "2/3", "1/3", 0.0484], ["Al", "1c", "2/3", "1/3", 0.5756]]}}, "notes_on_the_results": {"notes": ["The relaxed crystal is itself among the listed phases, one built by analogy with a form of CoCu₃Al₆.", "No lower state came from starting with parallel spins."]}, "run_times": {"relaxation_and_ground_state": ["r²SCAN single point, 5 runs (10 atoms): from 9 s (243 k-points, light settings) to 17 s (576 k-points) on 4 vCPUs (AMD EPYC), summing to 64 s.", "r²SCAN relaxation (10 atoms, 243 k-points, 5 steps): 10 s on 16 vCPUs (AMD EPYC).", "r²SCAN single point with band energies (10 atoms, 400 k-points, bands at 192 k-points): 12 s on 16 vCPUs (AMD EPYC).", "r²SCAN single point with density of states (10 atoms, 144 k-points, 1,152-point k-mesh for the density of states): 22 s on 4 vCPUs (AMD EPYC).", "r²SCAN+SOC single point with density of states (10 atoms, 144 k-points, 1,152-point k-mesh for the density of states): 15 s on 16 vCPUs (AMD EPYC).", "Together these used 16 vCPU-minutes."]}}